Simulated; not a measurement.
{"formula": "FeNi3Cu4", "space_group": "C2/m", "property": "altermagnetism and spin splitting", "method": {"name": "r²SCAN", "program": "dft", "known_error": "Its classing of a given order agreed with a second analysis for all 137 antiferromagnets in our tests, so it is as sure as the calculated order and structure."}, "notes": ["These values belong to the calculated collinear order, which may well not be the real one, and another order would have others.", "The remaining notes are on the crystal's structure and ground state.", "r²SCAN puts the magnetic metals Cr, Fe and Co too low in energy beside many of their compounds, so one that has been made can seem unstable, most of all where that element is among its competing phases.", "r²SCAN can give a metal moments that are too large, or that the real one lacks, and can choose the wrong order."], "caution": "The crystal's structure or ground state is in some doubt; see the notes after the results.", "structure": {"cell": {"a": 16.477, "b": 2.511, "c": 4.33, "beta": 95.71}, "sites": [["Fe", "2a", 0, 0, 0], ["Ni", "2d", 0, 0.5, 0.5], ["Ni", "4i", 0.1215, 0, 0.3632], ["Cu", "4i", 0.2523, 0, 0.7473], ["Cu", "4i", 0.3732, 0, 0.1374]], "relaxed_in": "r²SCAN", "starting_structure": "a calculated one from the Alexandria database"}, "values": {"is_altermagnet": false, "largest_spin_moment_within_a_sphere_μB": 3.05}, "ground_state": {"method": "r²SCAN", "program": "dft", "energy_above_hull_meV_per_atom": 91, "magnetic_order": "antiferromagnetic", "kind_of_order_is_decided_in_this_method": false}, "notes_on_the_results": {"notes": ["In the calculated order, spins are parallel out to 4.36 Å, and opposed in all of the Ni2–Ni2 pairs at 4.46 Å and in none at 4.84 Å. An element's sites are numbered as they come in the structure. The real crystal's pattern can be another.", "It isn't an altermagnet, since a translation takes one spin's atoms to the other's, which makes the two spins' bands the same at every k-point. None of the orders that were searched is one.", "The remaining notes are on the crystal's structure and ground state.", "The magnetic order is undecided, since the lowest states are too close to rank with confidence."]}}